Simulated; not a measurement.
{"material": "amorphous Sb₂₇Ge₁₉Se₅₄", "nominal_atomic_percent": {"Ge": 19.0, "Sb": 27.0, "Se": 54.0}, "how_its_cells_were_made": "A learned potential (a NEP) cooled 6 melts of about 100 atoms (starting temperature 1200 K) at 0.7 K/ps, under 0.3 GPa, and another, PET-MAD, annealed them. VASP, in r²SCAN+rVV10 without spin, then relaxed each glass's atoms and volume at 0 K. The melts were cooled under a load, which was chosen to bring six trial glasses near their measured densities. So fast a quench leaves more disorder than a real glass has, and the composition may really crystallise or unmix.", "cell": "Number 4 of 6. One cell's values scatter about the glass's.", "atoms_in_the_cell": {"Ge": 19, "Sb": 28, "Se": 55}, "structure": {"method": "A learned potential's quench, last relaxed in r²SCAN+rVV10 by our DFT code.", "cubic_cell_side_angstrom": 14.479, "positions_angstrom": {"Ge": [[5.33, 7.08, 10.06], [1.89, 0.16, 9.75], [5.9, 13.9, 4.83], [14.28, 1.98, 6.91], [12.51, 13.0, 5.47], [4.3, 7.44, 3.15], [7.39, 12.42, 2.88], [10.74, 2.96, 9.46], [6.7, 6.85, 3.59], [2.87, 12.31, 3.68], [5.81, 3.71, 1.47], [11.84, 0.69, 11.35], [14.19, 2.35, 0.44], [4.64, 14.29, 11.4], [2.23, 5.11, 1.41], [7.16, 9.98, 9.07], [2.34, 1.44, 3.26], [7.83, 9.34, 5.54], [10.14, 0.04, 3.93]], "Sb": [[9.67, 12.34, 9.63], [4.96, 3.77, 9.27], [3.98, 9.22, 5.15], [3.61, 1.89, 6.43], [3.53, 6.55, 13.95], [11.85, 4.63, 6.18], [13.76, 5.87, 12.34], [7.2, 5.31, 12.78], [9.33, 4.51, 2.52], [8.11, 2.41, 6.39], [11.12, 11.46, 2.31], [11.8, 14.34, 1.86], [6.63, 1.3, 12.53], [3.37, 13.59, 0.08], [14.48, 9.68, 7.03], [0.87, 5.99, 7.58], [13.11, 12.36, 13.4], [14.11, 13.05, 8.84], [13.25, 3.93, 2.58], [9.18, 0.08, 0.51], [1.66, 11.44, 11.51], [10.38, 8.39, 5.79], [12.1, 6.69, 0.07], [14.07, 7.91, 9.34], [1.97, 8.59, 10.9], [8.79, 7.34, 1.95], [10.84, 9.71, 10.19], [9.81, 9.43, 12.95]], "Se": [[1.64, 2.36, 8.61], [0.3, 14.07, 6.43], [0.68, 3.92, 13.18], [7.37, 11.68, 10.7], [4.65, 4.21, 6.68], [6.03, 6.1, 0.54], [2.65, 1.03, 11.92], [12.26, 11.45, 7.43], [13.92, 0.31, 12.26], [1.55, 11.32, 8.36], [0.87, 7.83, 13.15], [5.22, 3.52, 12.44], [7.46, 11.19, 7.05], [6.79, 9.97, 3.49], [1.4, 2.84, 4.96], [9.51, 12.22, 4.43], [8.55, 12.06, 0.61], [0.1, 6.06, 2.07], [4.66, 1.5, 3.81], [6.92, 5.49, 9.33], [2.2, 2.61, 1.15], [13.51, 6.57, 5.78], [6.48, 7.4, 5.97], [6.83, 4.42, 3.71], [12.01, 0.95, 8.98], [8.14, 3.43, 0.43], [11.5, 4.14, 0.61], [4.5, 12.2, 12.67], [1.07, 11.53, 14.11], [1.18, 13.87, 2.94], [6.01, 7.77, 12.17], [5.73, 0.55, 0.3], [8.82, 8.31, 9.2], [4.13, 13.75, 9.17], [10.36, 13.36, 11.99], [8.47, 2.44, 8.99], [1.81, 10.24, 3.98], [10.34, 1.03, 6.08], [3.87, 12.83, 5.74], [12.03, 9.82, 14.21], [6.36, 0.58, 7.02], [13.47, 11.12, 11.13], [13.25, 11.29, 3.87], [10.84, 8.38, 3.25], [2.4, 8.07, 6.99], [11.81, 4.95, 8.82], [3.36, 5.72, 10.05], [10.19, 6.81, 12.7], [4.98, 9.1, 8.83], [8.18, 0.89, 2.86], [3.37, 8.47, 1.19], [10.85, 2.84, 11.83], [3.39, 5.26, 3.5], [4.44, 12.06, 1.92], [9.6, 5.9, 5.8]]}}, "density": {"method": "The volume that VASP's r²SCAN+rVV10 gave after the learned potential's quench.", "known_error": "It was about 4% under the measured density in 32 chalcogenide glasses and films.", "g_per_cm3": 5.0}, "thermal_conductivity": {"method": "Calculated by the harmonic theory of Allen and Feldman, in r²SCAN+rVV10 without spin, by our plane-wave PAW DFT code. That relaxed the cell's atoms again at its volume, to 0.003 eV/Å, and found its force constants by perturbation theory, at 300 eV and Γ. They were interpolated to 4×4×4 wavevectors, with the long-ranged forces of the Born charges. A mode's diffusivity sums its couplings to the others by the heat flux, and we gave that sum's delta function a Gaussian's standard deviation of 0.36 meV, which is four spacings of the lower half of the modes. The modes have Bose–Einstein statistics, and the structure is frozen at every temperature. Anharmonicity, the long free paths of sound waves, any electrons' heat and a film's interfaces are left out.", "known_error": "It usually reads low, and it failed its check on changes. For about 35 chalcogenide glasses and films at room temperature, it gave a median of about 0.75 of the measured value, and 0.6 to 1.15 for eight in ten. Most bulk selenides read about 0.7, as did Ge₂Sb₂Te₅, the best-measured film, while one laboratory's films and two Te-rich glasses mostly read high. It followed the changes among bulk Ge–Ga–Se glasses, but among like tellurides it did worse than assuming none. Other temperatures are unchecked, and many such glasses soften or crystallise below 600 K.", "at_300_k_w_per_m_k": 0.155, "along_x_y_and_z_at_300_k_w_per_m_k": [0.155, 0.149, 0.161], "by_temperature_w_per_m_k": {"100 K": 0.141, "150 K": 0.149, "200 K": 0.152, "250 K": 0.154, "300 K": 0.155, "400 K": 0.156, "500 K": 0.156, "600 K": 0.157}}, "dielectric_response": {"method": "Perturbation theory in r²SCAN+rVV10 by our DFT code, on one shifted k-point, with the ions' part from the harmonic modes at Γ. One soft mode can dominate that part in a cell.", "known_error": "These weren't checked against measurements, and defect levels in a quenched cell's gap can inflate them. In 99 chalcogenide cells the electronic constant was a median 6% above that of a method in VASP, and the static one 9%. In this cell, the program warned that the k-points may be too few for this response.", "electronic_dielectric_constant": 10.6, "static_dielectric_constant": 21.3, "mean_born_charges_e": {"Ge": 2.34, "Sb": 2.32, "Se": -1.99}}, "run_times": ["r²SCAN+rVV10 relaxation, perturbation theory with a field and Allen–Feldman sums in our DFT code (102 atoms): 1,167 s on 16 vCPUs (AMD EPYC)."]}